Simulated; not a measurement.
{"formula": "Zr4Nb2C3As3", "space_group": "C2/c", "property": "orbital make-up of the electronic states", "method": {"name": "r²SCAN, with Löwdin's projections of the states", "program": "our DFT code", "known_error": "In our tests on 61 crystals, our DFT code and VASP agreed within 0.05 eV on a centre and 1 point on a share nine times in ten, but another choice of orbitals often changes a share by 10 to 60% of itself, and typically moves a centre by 0.1 eV, or by 0.3 for an early metal's d and 0.7 for a metal's p."}, "notes": ["Our DFT code projects the states on free atoms' orbitals, made orthogonal by Löwdin's method, and our own script averages over energy, so counts and shares are approximate.", "A shell's centre is the mean energy of the middle 80% of its filled states, over all its element's atoms, and its marks are the means around their 10% and 90% points. Its count includes its share of the bonds, so a formally empty shell has one too.", "Energies are from the Fermi level, and states are counted down to −17 eV. A shell may have gaps between its marks, so its centre is a mean and needn't be a level. Weight in a distant band can pull a mark far out, and the centre too.", "Densities of states are of both spins, and are converged to about 5%, except beside narrow peaks and in dips. Those at the Fermi level are averaged over about 0.1 eV, so beside a steep edge they take in its tail.", "The rest of the states lies in shells that aren't named, such as most elements' outer s, or in no orbital, as between the atoms. Most metals' empty p shells aren't projected on, so their neighbours' counts and shares take in part of that weight."], "values": {"filled_shells": {"Zr 4d": {"electrons_per_atom": 2.9, "centre_eV": null, "lower_mark_eV": null, "upper_mark_eV": -0.5}, "Nb 4d": {"electrons_per_atom": 4.0, "centre_eV": null, "lower_mark_eV": null, "upper_mark_eV": -0.5}, "C 2p": {"electrons_per_atom": 3.3, "centre_eV": -3.4, "lower_mark_eV": -4.9, "upper_mark_eV": -2.1}, "As 4s": {"electrons_per_atom": 1.5, "centre_eV": -11.05, "lower_mark_eV": -12.1, "upper_mark_eV": -8.7}, "As 4p": {"electrons_per_atom": 3.7, "centre_eV": -3.06, "lower_mark_eV": -5.1, "upper_mark_eV": -0.8}}, "states_at_the_fermi_level_per_eV_per_atom": 0.3, "mean_states_per_eV_per_atom_in_ranges_from_the_fermi_level": {"−1.5 to 0 eV": 0.43, "−0.3 to 0 eV": 0.46, "0 to 0.3 eV": 0.23, "0 to 1.5 eV": 0.29}, "shares_at_the_fermi_level_percent": {"Zr 4d": 45, "Nb 4d": 30, "As 4p": 14, "C 2p": 6, "As 4s": 1, "the rest": 3}, "states_at_the_fermi_level_per_eV_per_atom_of_its_element": {"Zr 4d": 0.41, "Nb 4d": 0.56, "C 2p": 0.078, "As 4s": 0.012, "As 4p": 0.17}}, "structure": {"cell": {"a": 10.272, "b": 5.937, "c": 12.807, "beta": 105.49}, "sites": [["Zr", "8f", 0.1173, 0.0809, 0.1015], ["Zr", "8f", 0.2149, 0.0845, 0.3985], ["Nb", "8f", 0.0536, 0.4157, 0.9078], ["C", "4c", 0.25, 0.25, 0], ["C", "8f", 0.082, 0.2541, 0.5], ["As", "4e", 0, 0.9024, 0.25], ["As", "8f", 0.1596, 0.4238, 0.2496]], "relaxed_in": "r²SCAN", "starting_structure": "a calculated one from the Open Quantum Materials Database"}, "ground_state": {"method": "r²SCAN", "program": "our DFT code", "energy_above_hull_meV_per_atom": 33, "magnetic_order": "none"}, "notes_on_the_results": {"notes": ["Part of Zr 4d lies far down, among the s bands, which pull its lower mark down to −8.6 eV, and can pull its centre too, which comes out at −3.02 eV, so neither is given as a value.", "Part of Nb 4d lies far down, among the s bands, which pull its lower mark down to −7.9 eV, and can pull its centre too, which comes out at −2.95 eV, so neither is given as a value.", "Within 1.5 eV of the Fermi level the density of states, per eV and atom and averaged over about 0.1 eV, is highest (0.61) at −0.35 eV. It stays above half of that from −1.23 to −0.03 eV. Within 1.5 eV of the Fermi level it is lowest (0.16) at +0.40 eV."]}, "run_times": {"this_property": ["Our DFT code, r²SCAN single point with density of states (24 atoms, 147 k-points, 1,014-point k-mesh for the density of states): 1.8 min on 16 vCPUs (AMD EPYC)."]}}